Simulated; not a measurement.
{"formula": "ScPSe2S2", "space_group": "P-1", "property": "Bader charges", "method": {"name": "r²SCAN+rVV10, with Bader's analysis of the density", "program": "our DFT code", "known_error": "In our tests on over 100 crystals, our DFT code's and VASP's mean charges of an element differed by 0.01 e in the median, and by about 0.3 e at most, in perchlorates, where our DFT code's match a calculation with all the electrons."}, "notes": ["Sites are numbered by element in the order of the structure's list, and are given only where an element's atoms differ by 0.05 e or more.", "A Bader charge is not an oxidation state: in a salt it's usually smaller, and in an alloy it also counts how the atoms share the space.", "Our own script averages the atoms' charges, and gives any maximum of the density on a bond between two like atoms of a non-metal or metalloid to those atoms.", "The remaining notes are on the crystal's structure and ground state.", "The gap in r²SCAN+rVV10 is typically 20 to 30% too narrow, by our tests."], "values": {"mean_charges_e": {"Sc": 1.83, "P": 1.0, "Se": -0.54, "S": -0.88}, "charges_of_unlike_sites_e": {"Se1": -0.6, "Se2": -0.48}, "mean_basin_volumes_Å3": {"Sc": 10.7, "P": 12.4, "Se": 33.0, "S": 27.4}}, "structure": {"cell": {"a": 6.437, "b": 6.606, "c": 6.938, "alpha": 84.02, "beta": 88.75, "gamma": 78.58}, "sites": [["Sc", "2i", 0.2077, 0.1918, 0.0655], ["P", "2i", 0.3136, 0.7714, 0.8152], ["Se", "2i", 0.0689, 0.0559, 0.7385], ["Se", "2i", 0.4102, 0.2715, 0.3719], ["S", "2i", 0.1261, 0.5531, 0.8098], ["S", "2i", 0.4148, 0.7874, 0.0916]], "relaxed_in": "r²SCAN+rVV10", "starting_structure": "a calculated one from the Open Quantum Materials Database"}, "ground_state": {"method": "r²SCAN+rVV10", "program": "our DFT code", "energy_above_hull_meV_per_atom": 5, "magnetic_order": "none"}, "run_times": {"this_property": ["Our DFT code, r²SCAN+rVV10 single point with Bader charges (12 atoms, 144 k-points): 15 s on 16 vCPUs (AMD EPYC)."]}}